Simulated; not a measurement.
{"reaction": "Ta(nPr)F4 → TaF4 + nPr", "what": "Loss of nPr from tetrafluoro(propyl)tantalum as a radical, in the gas", "ligands": {"nPr": "propyl"}, "about": "Each species is calculated as one uncharged molecule in vacuum, in its lowest form found, whatever its form in a real solid, liquid or vapour. Molecules are chosen to fill series, and some have never been made.", "series": ["Loss of X from TaF4X as a radical, in the gas"], "method": {"program": "The DFT code, in Gaussian basis sets, with all electrons and scalar relativity (X2C).", "structures": "Shapes, conformers and spins were searched with the learned potential OrbMol-v2. The lowest few of each spin were then relaxed in PBE0-D3(BJ), which also gave the harmonic vibrations. That used x2c-TZVPPall on C and H, and the energies' basis on other atoms.", "energies": "Single points on those structures, each with a search for lower electronic states, in x2c-TZVPPall (quadruple zeta from K on) with added diffuse functions, and with no counterpoise correction. Open shells are unrestricted, and so is a singlet where that lowers it. Each species has the spin that is lowest in ωB97M-V, which is the main method. ωB97M(2) is a double hybrid. Its second-order term can fail badly for a partly filled d shell, above all in the first row.", "CCSD(T)": "On restricted Hartree–Fock orbitals, in x2c-TZVPPall, plus MP2's change on going to x2c-QZVPPall with added diffuse functions. Hf to Hg instead have cc-pwCVTZ-PP and cc-pwCVQZ-PP, with core potentials. The valence is correlated, with any shells just under it, and the rest is frozen. It isn't extrapolated to a complete basis.", "thermal_terms": "An ideal gas at 1 bar, of rigid rotors with PBE0-D3(BJ)'s unscaled harmonic vibrations. The entropy of modes under about 100 cm⁻¹ is damped by Grimme's formula. Only one conformer counts, so entropies and free energies of floppy molecules are rough. All the methods share these terms, and the spin–orbit shift.", "charges_and_bond_orders": "Intrinsic charges and spin populations come from the DFT code's own form of intrinsic atomic orbitals, and bond orders are Wiberg–Mayer indices in similar orbitals.", "spin_orbit_coupling": "Its shift is that of self-consistent two-component PBE0, in a triple-zeta basis with spin–orbit core potentials on heavy atoms. A light degenerate radical has its first-order lowering instead, and a free F, Cl or Br atom has its hydride's shift plus that lowering (an atom's from the DFT code's built-in PBE atom)."}, "check_against_measurements": "On 30 measured transition metals' bond enthalpies (nearly all to F, Cl or methyl, and none of them to Zr or Hf), ωB97M-V is off by a mean of 18 kJ/mol (4.8%), and passes the marks that were set beforehand. Its changes between like molecules are 23% off, and 47 of the 49 clear ones have the right sign. The other methods' mean errors are PBE0-D3(BJ) 3.7%, r²SCAN-D4 6.2%, ωB97M(2) 5.3%, CCSD(T) 3.8% on 25. CCSD(T)'s leaves out 1 case with a free Cu atom or opposed spins, withheld by a rule made after this check showed that such values can be far off.", "check_of_the_search": "Of 139 random reactions that were searched again, with 2.5 times the effort and other random starts, 0 of 263 species and 2 of 32 saddles came out over 4 kJ/mol lower. The largest fall in a barrier was 41 kJ/mol (13%). The reaction enthalpies moved by a mean of 0.1 kJ/mol (0.04%). That leaves out 1 whose repeat hadn't ended.", "products_less_reactants": {"enthalpy_at_298_K_kJ_per_mol": {"ωB97M-V": 275.7, "PBE0-D3(BJ)": 268.9, "r²SCAN-D4": 262.8, "ωB97M(2)": 284.8, "CCSD(T)": 281.5}, "agreement": "The 5 values agree on its sign. They span 22 kJ/mol, or 8% of ωB97M-V's.", "its_parts_kJ_per_mol": {"ωB97M-V electronic energy": 287.6, "spin–orbit shift": -0.6, "PBE0-D3(BJ) zero-point energy": -14.2, "heating to 298 K": 2.8}, "PBE0-D3(BJ)_entropy_at_298_K_J_per_mol_K": 185, "ωB97M-V_Gibbs_energy_at_1_bar_kJ_per_mol": {"298 K": 220, "500 K": 181, "700 K": 143}, "D3(BJ)_dispersion's_part_of_PBE0's_value_kJ_per_mol": 12.5}, "the_broken_bond_in_PBE0-D3(BJ)": {"ligand": "nPr", "distances_Å": {"Ta–C": 2.124}, "bond_order": 0.94, "relaxed_force_constant_N_per_m": 224, "ligand's_intrinsic_charge_e": -0.21, "ligand's_Bader_charge_e": -0.32, "electronic_energy_to_part_the_unrelaxed_fragments_kJ_per_mol": 355, "their_relaxation_afterwards_kJ_per_mol": {"the rest": -41, "the ligand": -32}}, "ceilings_on_the_rate": {"method": "A rough ceiling, as no path was searched: the equilibrium constant, times the rate at which the two products would rejoin if every collision of hard spheres 5 Å across did so, and at most kT/h. A barrier to rejoining, a change of spin or the need to line up makes the real rate lower, perhaps by powers of ten. It's the forward rate alone, in the high-pressure limit, so a small molecule at a reactor's pressure can be far slower, and a surface far faster. The rates aren't checked against measurements, and an error of 10 kJ/mol changes one 8-fold at 300 °C. The methods share their entropies, whose error can be tenfold too, and isn't in the spread.", "200 °C": {"log10_of_the_rate_per_s": {"ωB97M-V": -10.8, "PBE0-D3(BJ)": -10.1, "r²SCAN-D4": -9.4, "ωB97M(2)": -11.8, "CCSD(T)": -11.4}, "spread_across_methods_in_powers_of_ten": 2.4, "in_ωB97M-V": {"set_by": "the products' parting", "ΔH_kJ_per_mol": 275, "log10_of_the_prefactor_of_exp(−ΔH/RT)_per_s": 19.5}}, "300 °C": {"log10_of_the_rate_per_s": {"ωB97M-V": -5.5, "PBE0-D3(BJ)": -4.9, "r²SCAN-D4": -4.3, "ωB97M(2)": -6.3, "CCSD(T)": -6.0}, "spread_across_methods_in_powers_of_ten": 2.0, "in_ωB97M-V": {"set_by": "the products' parting", "ΔH_kJ_per_mol": 274, "log10_of_the_prefactor_of_exp(−ΔH/RT)_per_s": 19.5}}, "400 °C": {"log10_of_the_rate_per_s": {"ωB97M-V": -1.8, "PBE0-D3(BJ)": -1.2, "r²SCAN-D4": -0.8, "ωB97M(2)": -2.5, "CCSD(T)": -2.2}, "spread_across_methods_in_powers_of_ten": 1.7, "in_ωB97M-V": {"set_by": "the products' parting", "ΔH_kJ_per_mol": 273, "log10_of_the_prefactor_of_exp(−ΔH/RT)_per_s": 19.4}}}, "species": [{"species": "Ta(nPr)F4", "name": "tetrafluoro(propyl)tantalum", "formula": "C3H7F4Ta", "spin": "singlet", "starts_relaxed": {"by the learned potential": 32, "by DFT, until clearly higher": 3}, "in_PBE0-D3(BJ)": {"bonds_to_the_centre": [{"ligand": "nPr", "count": 1, "distances_Å": {"Ta–C": 2.124}, "bond_order": 0.94, "relaxed_force_constant_N_per_m": 224, "ligand's_intrinsic_charge_e": -0.21}, {"ligand": "F", "count": 2, "distances_Å": {"Ta–F": 1.878}, "bond_order": 0.8, "relaxed_force_constant_N_per_m": 435, "ligand's_intrinsic_charge_e": -0.48}, {"ligand": "F", "count": 2, "distances_Å": {"Ta–F": 1.853}, "bond_order": 0.85, "relaxed_force_constant_N_per_m": 465, "ligand's_intrinsic_charge_e": -0.45}], "angles_degrees": {"C–Ta–F": [89, 90, 113, 115], "F–Ta–F": [89, 90, 91, 132, 179]}, "centre's_charge_e": {"intrinsic": 2.08, "Bader": 3.01}, "dipole_moment_D": 2.16, "highest_filled_level_eV": -8.75, "orbital_gap_eV": 6.58, "zero_point_energy_kJ_per_mol": 267.5, "entropy_at_298_K_J_per_mol_K": 442, "strongest_harmonic_infrared_bands_[cm⁻¹,km/mol]": [[512, 29], [649, 261], [703, 174], [717, 51], [3044, 38]], "atoms_Å": "Ta 0.000 0.000 0.000; C -3.586 -0.478 -0.384; C -2.807 0.303 -1.428; C -1.380 -0.203 -1.602; H -4.616 -0.124 -0.317; H -3.142 -0.375 0.609; H -3.615 -1.542 -0.630; H -2.793 1.362 -1.164; H -3.320 0.230 -2.392; H -0.863 0.317 -2.424; H -1.366 -1.266 -1.870; F 1.038 -1.361 -0.772; F 1.354 1.216 -0.351; F -1.031 1.387 0.733; F -0.354 -1.067 1.471"}}, {"species": "TaF4", "name": "tantalum tetrafluoride", "formula": "F4Ta", "spin": "doublet", "⟨S²⟩_in_ωB97M-V": 0.751, "starts_relaxed": {"by the learned potential": 16, "by DFT, until clearly higher": 5}, "in_PBE0-D3(BJ)": {"bonds_to_the_centre": [{"ligand": "F", "count": 4, "distances_Å": {"Ta–F": 1.857}, "bond_order": 0.85, "relaxed_force_constant_N_per_m": 473, "ligand's_intrinsic_charge_e": -0.47}], "angles_degrees": {"F–Ta–F": [97, 140]}, "centre's_charge_e": {"intrinsic": 1.87, "Bader": 2.7}, "centre's_intrinsic_spin_population": 0.96, "dipole_moment_D": 0.0, "highest_filled_level_eV": -6.6, "orbital_gap_eV": 3.92, "zero_point_energy_kJ_per_mol": 21.7, "entropy_at_298_K_J_per_mol_K": 340, "strongest_harmonic_infrared_bands_[cm⁻¹,km/mol]": [[161, 44], [672, 56], [682, 401]], "atoms_Å": "Ta 0.000 0.000 0.000; F 0.083 1.720 -0.693; F -1.391 0.309 1.191; F 1.829 -0.321 0.011; F -0.521 -1.708 -0.510"}}, {"species": "nPr", "name": "propyl radical", "formula": "C3H7", "smiles": "[CH2]CC", "spin": "doublet", "⟨S²⟩_in_ωB97M-V": 0.753}], "run_times": ["search over shapes, conformers and spins, with the learned potential OrbMol-v2, 3 runs (5 to 15 atoms): 16 to 70 s each on 4 vCPUs (AMD EPYC).", "PBE0-D3(BJ) relaxations and vibrations, in the DFT code (15 atoms): 563 s on 8 vCPUs (AMD EPYC).", "single points in four functionals, with PBE0's charges and bond orders, in the DFT code (15 atoms): 148 s on 8 vCPUs (AMD EPYC).", "PBE0-D3(BJ) relaxations and vibrations, in the DFT code, 2 runs (5 to 10 atoms): 15 to 732 s each on 4 vCPUs (AMD EPYC).", "single points in four functionals, with PBE0's charges and bond orders, in the DFT code, 2 runs (5 to 10 atoms): 35 to 60 s each on 4 vCPUs (AMD EPYC).", "PBE0 single points without and with spin–orbit coupling, in the DFT code (15 atoms): 16 s on 8 vCPUs (AMD EPYC).", "CCSD(T) in a triple-zeta basis, and MP2 in a quadruple-zeta one, in the DFT code (15 atoms): 505 s on 16 vCPUs (AMD EPYC).", "PBE0 single points without and with spin–orbit coupling, in the DFT code, 2 runs (5 to 10 atoms): 13 to 18 s each on 4 vCPUs (AMD EPYC).", "CCSD(T) in a triple-zeta basis, and MP2 in a quadruple-zeta one, in the DFT code, 2 runs (5 to 10 atoms): 22 to 168 s each on 8 vCPUs (AMD EPYC).", "PBE0-D3(BJ) single points of the two unrelaxed fragments, in the DFT code (5 atoms): 18 s on 4 vCPUs (AMD EPYC)."]}